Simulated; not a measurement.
{"formula": "Ti(SeO3)2", "space_group": "P2_1/c", "property": "point defect", "of": {"defect": "F on O's site", "site": ["O", "4e", 0.1003, 0.053, 0.7526]}, "method": {"name": "DD-RSH-CAM supercell at one k-point, with the atoms held where r²SCAN left them after a search in PBEsol, and corrected for its size", "program": "VASP 6.6.1, with our DFT code for the band gap and the permittivities, and pydefect 0.10.1 for the correction", "known_error": "Seventeen donors' levels were 0.19 eV from measured ones on average, but the six deeper than 0.1 eV were 0.4 off and the worst 1.7."}, "notes": ["Charges from +1 to −1 were calculated, in a supercell of 54 atoms whose images lie 9.6 Å apart. There, at one mean-value k-point, away from Γ, VASP relaxed twelve defect structures with PBEsol, and then, with r²SCAN, the best at each charge that the defect held. A relaxation stops, often at its first step in the second functional, once it is predicted to gain under 4 meV more in the first or 8 meV in the second, and that gain is counted. One that runs out of steps may have up to 50 meV left. The size correction (after Kumagai and Oba) uses a static permittivity of 20 to 33 by axis. Of three sites it is on the one that is lowest at a charge of +1, by 0.17 and 0.18 eV in PBEsol. Its other charges were started only there, and on another site its levels may differ.", "VASP then ran DD-RSH-CAM on three of the defect's structures and on the perfect cell, with the atoms held. Those are the states that were stable in r²SCAN or might become so, and the hybrid hasn't tested any other charge. The valence-band top is the perfect cell's highest level, moved by r²SCAN's step from its k-point to the true top, and the gap of 5.4 eV is DD-RSH-CAM's by our DFT code. DD-RSH-CAM's share of exact exchange falls from 100% at short range to 23% at long range, which is the inverse of the crystal's electronic permittivity, and is half way between at 0.4 Å. Where a band edge is made of d levels whose shell isn't full, DD-RSH-CAM's gap can be far too wide: by 1 to 3 eV in the monoxides from MnO to NiO (Liu et al., 2020, J. Phys.: Condens. Matter 32, 015502). In our tests it is 0.7 eV too wide in TiO₂, whose shell is empty, and in LiCoO₂, whose cobalt has no moment, it is 6.5 eV where HSE06 gives 4.2.", "Only the nearest neighbours are listed, so longer bonds may be left out.", "The remaining notes are on the crystal's structure and ground state.", "The gap in r²SCAN is typically 20 to 30% too narrow, by our tests."], "caution": "Some of these results are doubtful; see the notes after them.", "structure": {"cell": {"a": 4.772, "b": 8.333, "c": 6.846, "beta": 110.92}, "sites": [["Ti", "2a", 0, 0, 0], ["Se", "4e", 0.3655, 0.1419, 0.6786], ["O", "4e", 0.1003, 0.053, 0.7526], ["O", "4e", 0.26, 0.1615, 0.1715], ["O", "4e", 0.3342, 0.6538, 0.5931]], "relaxed_in": "r²SCAN", "starting_structure": "a measured one from the Crystallography Open Database"}, "values": {"host_band_gap_eV": 5.43, "stable_charges": [1, 0, -1], "transition_levels": [{"charges": "+1/0", "above_valence_band_eV": 3.76, "below_conduction_band_eV": 1.67}, {"charges": "0/-1", "above_valence_band_eV": 4.13, "below_conduction_band_eV": 1.3}]}, "ground_state": {"method": "r²SCAN", "program": "our DFT code", "energy_above_hull_meV_per_atom": 0, "magnetic_order": "none"}, "notes_on_the_results": {"notes": ["As the Fermi level rises through the gap, the defect's charge goes from +1 to 0, then −1. (+1/0) lies 3.76 eV above the valence-band top and 1.67 eV below the conduction-band bottom. (0/−1) lies 4.13 eV above the valence-band top and 1.30 eV below the conduction-band bottom.", "Counting from the valence-band top, the study from r²SCAN's energies, in HSE06's gap of 4.0 eV, has (+1/0) at 2.83 eV; (0/−1) at 3.01 eV. That puts (+1/0) 1.20 eV and (0/−1) 1.02 eV below HSE06's conduction-band bottom.", "At a charge of +1, it has 1 Se at 1.90 Å and 1 Ti at 2.25 Å, where O had 1 Se at 1.69 Å and 1 Ti at 1.97 Å. At a charge of 0, with one unpaired electron and 64% of the atoms' spin on one Se, it has 1 Ti at 1.84 Å, where O had 1 Se at 1.69 Å and 1 Ti at 1.97 Å, and lies 0.3 Å off the site, and one Se atom has moved 0.7 Å away from the defect's site. At a charge of −1, it has 1 Ti at 1.81 Å, where O had 1 Se at 1.69 Å and 1 Ti at 1.97 Å, and lies 0.3 Å off the site, and one Se atom has moved 1.4 Å away from the defect's site.", "At a charge of −1, DD-RSH-CAM leaves a force of 1.3 eV/Å, net of any in the perfect cell, on an atom, so that state might gain up to some tenths of an eV by relaxing."]}, "run_times": {"this_property": ["Our DFT code, r²SCAN DFPT permittivity and Born charges with their ground state (18 atoms, 60 k-points, further k-points of its own for the field's response): 15 s on 16 vCPUs (AMD EPYC).", "Our DFT code, RPA@r²SCAN dielectric matrix at one q-point with its ground state (18 atoms, 3 k-points, 1,061 empty bands, 150 eV screening cutoff): 19 s on 16 vCPUs (AMD EPYC).", "Our DFT code, DD-RSH-CAM single point (18 atoms, 40 k-points): 47 s on 16 vCPUs (AMD EPYC).", "Our DFT code, DD-RSH-CAM's screened stand-in single point with band energies (18 atoms, 40 k-points, bands at 5 k-points): 95 s on 16 vCPUs (AMD EPYC).", "Our DFT code, r²SCAN single point (18 atoms, 40 k-points): 12 s on 4 vCPUs (AMD EPYC).", "Our DFT code, HSE06 single point with band energies (18 atoms, 40 k-points, bands at 5 k-points): 81 s on 16 vCPUs (AMD EPYC).", "Our DFT code, r²SCAN single point with band energies (18 atoms, 90 k-points, bands at 4 k-points): 23 s on 4 vCPUs (Intel Xeon).", "Our DFT code, r²SCAN DFPT Γ-point phonons, permittivity and Born charges with their ground state (18 atoms, 60 k-points, further k-points of its own for the field's response): 32 s on 16 vCPUs (AMD EPYC).", "pydefect, finite-size charge corrections, 13 runs: 2 to 4 s each on 4 vCPUs, summing to 31 s.", "Its runs, timed or not, include those on the perfect crystal, and the semilocal search for the defect's structures."]}}